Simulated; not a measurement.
{"formula": "NpAl3", "space_group": "Pm-3m", "property": "Bader charges", "method": {"name": "r²SCAN, with Bader's analysis of the density", "program": "our DFT code", "known_error": "In our tests on over 100 crystals, our DFT code's and VASP's mean charges of an element differed by 0.01 e in the median, and by about 0.3 e at most, in perchlorates, where our DFT code's match a calculation with all the electrons."}, "notes": ["Sites are numbered by element in the order of the structure's list, and are given only where an element's atoms differ by 0.05 e or more.", "A range is over the atoms of one site, which the magnetic order or its distortion makes unlike.", "A Bader charge is not an oxidation state: in a salt it's usually smaller, and in an alloy it also counts how the atoms share the space.", "Our own script averages the atoms' charges, and gives any maximum of the density on a bond between two like atoms of a non-metal or metalloid to those atoms.", "Electrons between the atoms, as in an electride, count as an atom's unless the density has a maximum there.", "The values leave out spin–orbit coupling.", "The remaining notes are on the crystal's structure and ground state.", "A real form can lie above another if it is made at high pressure or temperature. DFT can also misrank two forms, as r²SCAN puts rutile above anatase, and hcp Co above bcc.", "A partly filled 5f shell has several states in r²SCAN, and a calculation can end in one that is up to 0.1 eV per atom above the lowest, with another gap and another ranking of the magnetic orders. In our tests, r²SCAN's volumes for metals with moments on uranium, plutonium or americium ran from 6% too small to 15% too large.", "The ground state's moments on neptunium are the spins alone, without the orbital moments that spin–orbit coupling brings. The real moments on neptunium, and their order, may be quite different, and in many such metals they vanish.", "DFT can miss strong correlation in the 5f bands of neptunium, so the real states at the Fermi level may be quite different.", "r²SCAN can give a metal moments that are too large, or that the real one lacks, and can choose the wrong order."], "caution": "The crystal's structure or ground state is in some doubt; see the notes after the results.", "structure": {"cell": {"a": 4.267}, "sites": [["Np", "1a", 0, 0, 0], ["Al", "3c", 0, 0.5, 0.5]], "relaxed_in": "r²SCAN", "starting_structure": "a calculated one from the Materials Project"}, "values": {"mean_charges_e": {"Np": 0.52, "Al": -0.17}, "charges_of_unlike_sites_e": {"Al": {"from": -0.19, "to": -0.14}}, "mean_basin_volumes_Å3": {"Np": 23.1, "Al": 18.2}}, "ground_state": {"method": "r²SCAN", "program": "our DFT code", "energy_above_hull_meV_per_atom": 30, "magnetic_order": "antiferromagnetic"}, "notes_on_the_results": {"notes": ["The remaining notes are on the crystal's structure and ground state.", "The crystal lies 30 meV per atom above another structure of this formula, one from the Materials Project in space group P6_3/mmc.", "In its magnetic order, a distortion strains the crystal by up to 0.6%, which is averaged out in the structure that is given."]}, "run_times": {"this_property": ["Our DFT code, r²SCAN single point with Bader charges (8 atoms, 512 k-points, spin-polarised): 62 s on 4 vCPUs (AMD EPYC)."]}}